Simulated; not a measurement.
{"formula": "La3ScS6", "space_group": "Pnnm", "property": "spin–orbit splittings at the band edges", "method": {"name": "r²SCAN with spin–orbit coupling", "program": "dft", "known_error": "In our tests on 11 semiconductors with no atom heavier than tellurium, r²SCAN's split-off energies were typically 5% under the measured ones (in Carrier and Wei, arXiv:cond-mat/0403409), while its gaps are usually too narrow, and its spin splittings have had only one test against measurement (Sakano et al., arXiv:1205.3005)."}, "notes": ["The bands, and so the gap, were made self-consistent with spin–orbit coupling, with no atom moved.", "The crystal has an inversion, which with time reversal keeps every level twofold, so no band's spins are split."], "caution": "The crystal's structure or ground state is in some doubt; see the notes after the results.", "structure": {"cell": {"a": 14.071, "b": 16.805, "c": 4.009}, "sites": [["La", "4g", 0.2466, 0.1012, 0], ["La", "4g", 0.3177, 0.8511, 0], ["La", "4g", 0.453, 0.2834, 0], ["Sc", "2a", 0, 0, 0], ["Sc", "2c", 0, 0.5, 0], ["S", "4g", 0.1046, 0.2468, 0], ["S", "4g", 0.1221, 0.894, 0], ["S", "4g", 0.1818, 0.4794, 0], ["S", "4g", 0.1851, 0.7111, 0], ["S", "4g", 0.4118, 0.5741, 0], ["S", "4g", 0.4791, 0.1008, 0]], "relaxed_in": "r²SCAN", "starting_structure": "a guess, made by putting other elements into another crystal's structure, and relaxing or resizing it with learned potentials"}, "values": {"r²SCAN_gap_without_the_coupling_eV": 0.89, "r²SCAN_gap_with_the_coupling_eV": 0.88, "valence_top_at": "Γ", "conduction_bottom_at": "Γ", "valence_spin_splitting_meV": 0, "valence_spin_splitting_coefficient_α_eV_Å": 0, "conduction_spin_splitting_meV": 0, "conduction_spin_splitting_coefficient_α_eV_Å": 0}, "ground_state": {"method": "r²SCAN", "program": "dft", "energy_above_hull_meV_per_atom": 2, "magnetic_order": "none"}, "notes_on_the_results": {"notes": ["Without the coupling, neither edge is a threefold level that lies clear of the other bands, so no split-off energy is given.", "The remaining notes are on the crystal's structure and ground state.", "Learned potentials relaxed some other structures of this formula and put them higher, and DFT didn't calculate them, so one may still be lower.", "At its size, the gap in r²SCAN is typically 20 to 40% too narrow, by our tests, and can be under half the real one."]}, "run_times": {"this_property": ["r²SCAN+SOC single point with band energies (40 atoms, 20 k-points, with a search for the band edges over many further k-points): 79 s on 16 vCPUs (AMD EPYC)."]}}